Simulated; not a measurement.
{"formula": "Rh2HfIn", "space_group": "Fm-3m", "property": "Bader charges", "method": {"name": "r²SCAN, with Bader's analysis of the density", "program": "our DFT code", "known_error": "In our tests on over 100 crystals, our DFT code's and VASP's mean charges of an element differed by 0.01 e in the median, and by about 0.3 e at most, in perchlorates, where our DFT code's match a calculation with all the electrons."}, "notes": ["A Bader charge is not an oxidation state: in a salt it's usually smaller, and in an alloy it also counts how the atoms share the space.", "Our own script averages the atoms' charges, and gives any maximum of the density on a bond between two like atoms of a non-metal or metalloid to those atoms.", "Electrons between the atoms, as in an electride, count as an atom's unless the density has a maximum there.", "The values leave out spin–orbit coupling."], "caution": "The crystal's structure or ground state is in some doubt; see the notes after the results.", "structure": {"cell": {"a": 6.439}, "sites": [["Rh", "8c", 0.25, 0.25, 0.25], ["Hf", "4a", 0, 0, 0], ["In", "4b", 0.5, 0.5, 0.5]], "relaxed_in": "r²SCAN", "starting_structure": "a calculated one from the Materials Project"}, "values": {"mean_charges_e": {"Rh": -1.08, "Hf": 1.73, "In": 0.44}, "mean_basin_volumes_Å3": {"Rh": 19.2, "Hf": 12.8, "In": 15.6}}, "ground_state": {"method": "r²SCAN", "program": "our DFT code", "energy_above_hull_meV_per_atom": 23, "magnetic_order": "ferromagnetic", "kind_of_order_is_decided_in_this_method": false}, "notes_on_the_results": {"notes": ["The remaining notes are on the crystal's structure and ground state.", "The crystal lies 23 meV per atom above another structure of this formula, one from OQMD in space group I4/mmm.", "The magnetic order is undecided, since the lowest states are too close to rank with confidence. DFT often gives a metal weak moments that the real one lacks, so this one's may not be real."]}, "run_times": {"this_property": ["Our DFT code, r²SCAN single point with Bader charges (4 atoms, 15×15×15 k-mesh, spin-polarised): 38 s on 4 vCPUs (AMD EPYC)."]}}